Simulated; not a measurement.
{"layers_of": "(CH3)3CN", "formula": "C4H9N", "series": "Only the coverage changes.", "face": "Mo(110)", "about": "Part of a network of reactions for the thermal atomic layer deposition of Mo on itself. The slab was cut from the crystal at rev-vdW-DF2's lattice (a = 3.149 Å), and is 6.7 Å thick, with its lowest 50% of atoms held. In rev-vdW-DF2's tests of this slab with Cl, CO and an adatom, a finer k-mesh than the energies' moved an energy of adsorption by up to 0.03 eV (1.5%), a wider cell (where the site was the same) by 0.02 eV (0.8%), and more held layers by 0.02 eV (0.9%), where the percentages are of those energies' mean size. ", "method": "Plane-wave PAW DFT in our DFT code. rev-vdW-DF2 made the structures and vibrations, from starts that learned potentials proposed, and r²SCAN+rVV10, optB88-vdW and RPBE are single points on those structures. optB88-vdW is close kin to rev-vdW-DF2, so their agreement shows little. RPBE has no dispersion, so it binds large fragments too weakly, to the slab and to each other. A star marks what is adsorbed. Energies are electronic, with no zero-point energy unless they say so. PET-MAD ran with D3 dispersion. The slab is Mo64, with its lowest 32 atoms held, in a cell of 1.12 nm² by 25 Å, with a dipole correction. Its k-mesh is 2×2 shifted for structures and 3×3 for energies, which are extrapolated from a Gaussian smearing of 0.2 eV. Each energy had a search for lower electronic states. rev-vdW-DF2's also tested for a magnet, and the other methods have spin only where it found one. Each layer is the lowest that was found with every copy whole and touching the slab, and with no atom of the slab over about 1.8 Å from its site. It has to repeat with the cell, so an order that doesn't fit is missed. Copies may not come within bonding distance, of about 1.25 single bonds, except by metal, Si or B atoms, or as bare P. Nothing here tests a layer against breaking up, or against a compound of the film. The cell holds only a few copies, and some counts can't pack evenly in it. So where the binding jumps, and by how much, depends on the cell as well as on the ligand. ", "known_errors": ["Against 9 binding energies of H, O and small molecules on Ru, Rh and Ir, derived from measurements, the mean absolute error was 0.33 eV (29% of the mean size) in rev-vdW-DF2, 0.49 (43%) in r²SCAN+rVV10, 0.33 (29%) in optB88-vdW and 0.29 (25%) in RPBE. In rev-vdW-DF2, all of them were too strong. RPBE's error is mostly that of NH₃ and two alkanes, which it binds too weakly or not at all. In rev-vdW-DF2, 7 differences between them of over 0.2 eV (0.61 on average) were 25% off, and 100% had the right sign. So rev-vdW-DF2 missed our pass mark (0.2 eV and 25%, with differences under 50% off and 85% right in sign). Trends between faces are barely tested. No measured case had a halogen, a precursor or a large ligand, or was on Mo or a compound.", "Against the 7 densest layers seen in vacuum on Ru and Rh, the mean absolute error was 0.10 of a layer (17% of the mean size) in rev-vdW-DF2, 0.14 (23%) in r²SCAN+rVV10, 0.10 (17%) in optB88-vdW and 0.08 (14%) in RPBE. Ours end where one more molecule binds by under 30 kT, partly at assumed temperatures, and Cl's and Br's were 56% and 31% too dense in rev-vdW-DF2, though slow sticking may limit the measured ones. Against 2 measured falls of binding with coverage on Ru, the mean absolute error was 0.18 eV (41% of the mean size) in rev-vdW-DF2, 0.15 (34%) in r²SCAN+rVV10, 0.18 (40%) in optB88-vdW and 0.07 (16%) in RPBE. So rev-vdW-DF2 met our pass mark (20% in the layers, and 0.2 eV and 50% in the falls). No measured case was of a large ligand, or on Mo or a compound.", "For 42 random fragments and faces, a search twice as long from another seed differed by 0.010 eV a copy on average over 216 counts (4% of their mean change with coverage), and 0.24 at worst, where no atom of the slab had moved by over 0.8 Å. Where one had, it was 0.037 eV a copy on average over 69 counts (11% of their mean change with coverage), and 0.23 at worst.", "In 54 random cases with no spin in the narrower cells, VASP's r²SCAN+rVV10 gave the changes in a copy's mean energy with coverage within 0.011 eV of this program's on average (2.4% of their mean size), and 0.05 eV at worst."], "search": "At each count the learned potential PET-MAD began 48 to 96 relaxations, of ordered and random arrangements and of changes to the lowest. Another learned potential also ranked the lowest, with short anneals. DFT relaxed up to 4 of each count, and a lower one may exist.", "reaction": "4 CH4(g) + NH3(g) → (CH3)3CN* + 5 H2(g)", "how_to_read": "A further copy's energy is the mean for those added since the row before. Structures have z from the clean slab's highest atom, and leave out H. Distances between copies leave out H.", "clean_face_in_rev-vdW-DF2": {"sides_Å": [[10.91, 0.0], [-3.64, 10.28]], "repeats_of_its_smallest_cell": 16, "work_function_eV": 4.84, "highest_atoms_Å": "Mo 0.00 0.00 -2.14; Mo -0.91 2.57 -2.14; Mo -1.82 5.14 -2.14; Mo -2.73 7.71 -2.14; Mo 2.73 0.00 -2.14; Mo 1.82 2.57 -2.14; Mo 0.91 5.14 -2.14; Mo 0.00 7.71 -2.14; Mo 5.45 0.00 -2.14; Mo 4.54 2.57 -2.14; Mo 3.64 5.14 -2.14; Mo 2.73 7.71 -2.14; Mo 8.18 0.00 -2.14; Mo 7.27 2.57 -2.14; Mo 6.36 5.14 -2.14; Mo 5.45 7.71 -2.14; Mo 0.91 1.28 0.00; Mo 0.00 3.86 0.00; Mo -0.91 6.43 0.00; Mo -1.82 9.00 0.00; Mo 3.64 1.29 0.00; Mo 2.73 3.86 0.00; Mo 1.82 6.43 0.00; Mo 0.91 9.00 0.00; Mo 6.36 1.29 0.00; Mo 5.45 3.86 0.00; Mo 4.54 6.43 0.00; Mo 3.64 9.00 0.00; Mo 9.09 1.29 0.00; Mo 8.18 3.86 0.00; Mo 7.27 6.43 0.00; Mo 6.36 9.00 0.00"}, "layers": [{"copies": 1, "per_nm²": 0.9, "each_further_copy_eV": {"rev-vdW-DF2": 0.67, "r²SCAN+rVV10": 0.88, "optB88-vdW": 0.58, "RPBE": 2.51, "range": "1.93 eV, 166% of their mean size (0.30 eV without RPBE)", "signs": "agree"}, "in_rev-vdW-DF2": {"copies_by_their_bonds": {"N to 3 Mo": 1}, "bonds_to_the_slab_Å": {"N–Mo": "2.09 to 2.15"}, "mean_bader_charge_e": -0.92, "work_function_eV": 4.29, "largest_move_of_a_slab_atom_Å": 0.12, "structure_Å": "C 7.86 1.74 3.25; C 6.89 2.85 2.83; C 7.41 4.20 3.34; C 5.50 2.58 3.40; N 6.81 2.89 1.33"}}, {"copies": 2, "per_nm²": 1.8, "each_further_copy_eV": {"rev-vdW-DF2": 0.65, "r²SCAN+rVV10": 0.85, "optB88-vdW": 0.53, "RPBE": 2.59, "range": "2.06 eV, 178% of their mean size (0.32 eV without RPBE)", "signs": "agree"}, "mean_of_all_copies_eV": {"rev-vdW-DF2": 0.66, "r²SCAN+rVV10": 0.87, "optB88-vdW": 0.56, "RPBE": 2.55}, "in_rev-vdW-DF2": {"copies_by_their_bonds": {"N to 3 Mo": 2}, "bonds_to_the_slab_Å": {"N–Mo": "2.10 to 2.16"}, "to_the_nearest_other_copy_Å": "4.36", "mean_bader_charge_e": -0.95, "work_function_eV": 3.87, "largest_move_of_a_slab_atom_Å": 0.12, "structure_Å": "C -1.37 3.51 3.26; C -0.54 2.29 2.82; C 0.88 2.39 3.39; C -1.21 1.01 3.33; N -0.47 2.26 1.32; C 3.75 7.60 3.27; C 2.33 7.98 2.82; C 1.96 9.35 3.39; C 1.33 6.93 3.33; N 2.28 8.03 1.33"}}, {"copies": 3, "per_nm²": 2.7, "each_further_copy_eV": {"rev-vdW-DF2": 0.9, "r²SCAN+rVV10": 1.17, "optB88-vdW": 0.75, "RPBE": 3.1, "range": "2.35 eV, 159% of their mean size (0.42 eV without RPBE)", "signs": "agree"}, "mean_of_all_copies_eV": {"rev-vdW-DF2": 0.74, "r²SCAN+rVV10": 0.97, "optB88-vdW": 0.62, "RPBE": 2.73}, "in_rev-vdW-DF2": {"copies_by_their_bonds": {"N to 3 Mo": 3}, "bonds_to_the_slab_Å": {"N–Mo": "2.08 to 2.19"}, "to_the_nearest_other_copy_Å": "3.31 to 3.81", "mean_bader_charge_e": -0.95, "work_function_eV": 3.67, "largest_move_of_a_slab_atom_Å": 0.12, "structure_Å": "C 5.48 5.86 3.20; C 6.58 4.87 2.82; C 7.90 5.29 3.47; C 6.19 3.47 3.31; N 6.74 4.86 1.33; C 10.48 1.90 3.35; C 10.27 0.46 2.87; C 8.91 -0.05 3.34; C 11.38 -0.43 3.44; N 10.34 0.41 1.37; C 2.14 7.97 3.26; C 0.80 7.33 2.86; C -0.33 8.15 3.48; C 0.76 5.89 3.38; N 0.65 7.33 1.37"}}, {"copies": 4, "per_nm²": 3.6, "each_further_copy_eV": {"rev-vdW-DF2": 1.06, "r²SCAN+rVV10": 1.1, "optB88-vdW": 0.91, "RPBE": 3.98, "range": "3.07 eV, 174% of their mean size (0.19 eV without RPBE)", "signs": "agree"}, "mean_of_all_copies_eV": {"rev-vdW-DF2": 0.82, "r²SCAN+rVV10": 1.0, "optB88-vdW": 0.69, "RPBE": 3.05}, "in_rev-vdW-DF2": {"copies_by_their_bonds": {"N to 3 Mo": 4}, "bonds_to_the_slab_Å": {"N–Mo": "2.07 to 2.20"}, "to_the_nearest_other_copy_Å": "3.09", "mean_bader_charge_e": -0.97, "work_function_eV": 3.25, "largest_move_of_a_slab_atom_Å": 0.13, "structure_Å": "C 1.50 4.08 3.09; C 0.67 5.32 2.82; C -0.66 5.15 3.56; C 1.41 6.55 3.33; N 0.46 5.43 1.35; C -1.47 8.86 3.29; C -0.69 10.08 2.82; C 0.64 10.21 3.56; C -1.49 11.34 3.11; N -0.47 9.99 1.34; C 6.92 4.10 3.13; C 6.12 5.36 2.82; C 4.78 5.24 3.55; C 6.89 6.58 3.29; N 5.91 5.43 1.34; C 9.72 0.01 3.57; C 8.39 -0.16 2.82; C 7.64 -1.39 3.33; C 7.56 1.08 3.07; N 8.62 -0.29 1.35"}}, {"copies": 5, "per_nm²": 4.5, "each_further_copy_eV": {"rev-vdW-DF2": 6.14, "r²SCAN+rVV10": 6.53, "optB88-vdW": 6.04, "RPBE": 8.79, "range": "2.75 eV, 40% of their mean size (0.49 eV without RPBE)", "signs": "agree"}, "mean_of_all_copies_eV": {"rev-vdW-DF2": 1.88, "r²SCAN+rVV10": 2.11, "optB88-vdW": 1.76, "RPBE": 4.2}, "in_rev-vdW-DF2": {"copies_by_their_bonds": {"N to 3 Mo": 2, "C to 1 Mo (×2); H to 1 Mo; N to 3 Mo": 1, "C to 1 Mo; H to 1 Mo; N to 3 Mo": 1, "N to 1 Mo": 1}, "bonds_to_the_slab_Å": {"C–Mo": "2.60 to 2.69", "H–Mo": "2.12 to 2.14", "N–Mo": "1.80 to 2.23"}, "to_the_nearest_other_copy_Å": "2.93 to 3.04", "mean_bader_charge_e": -0.92, "work_function_eV": 3.09, "largest_move_of_a_slab_atom_Å": 0.76, "structure_Å": "C 9.89 6.79 2.69; C 9.08 5.51 2.65; C 9.29 4.82 4.01; C 7.59 5.85 2.51; N 9.47 4.80 1.36; C 1.59 4.13 3.37; C 1.28 2.77 2.76; C -0.08 2.23 3.16; C 2.39 1.82 3.15; N 1.34 2.88 1.29; C 3.59 6.99 3.08; C 2.62 8.11 2.72; C 3.33 9.44 2.71; C 1.51 8.14 3.79; N 2.14 7.97 1.32; C 5.20 3.75 3.47; C 5.69 2.38 2.94; C 7.21 2.39 3.04; C 5.16 1.29 3.92; N 5.29 2.20 1.48; C 6.63 7.69 4.74; C 6.78 9.05 4.01; C 8.21 9.53 4.33; C 5.79 10.00 4.74; N 6.57 9.00 2.55"}}], "denser_layers": "The search stopped once further copies bound over 3.5 eV more weakly than a lone one on PET-MAD. Beyond 4 in the cell further copies bind over 3.5 eV more weakly than a lone one in rev-vdW-DF2, so those rows are forced packings. A real layer may saturate well before that.", "whether_the_methods_agree_on_further_copies": {"margin_eV": 0.05, "on_each_member's_sign": {"agree": 5, "disagree": 0}, "on_each_pair's_order": {"agree": 8, "disagree": 2}}, "run_times": ["a search for a fragment's layers with the learned potential PET-MAD (134 atoms): 1,597 s on 16 vCPUs (AMD EPYC).", "anneals by molecular dynamics, and relaxations with a learned potential, and not DFT, 5 runs (78 to 134 atoms): 93 to 113 s each on one shared H100.", "relaxations with a learned potential, and not DFT, 5 runs (78 to 134 atoms): 1 to 2 s each on one shared H100.", "rev-vdW-DF2 relaxation of a slab in our DFT code, 21 runs (64 to 134 atoms): 29 to 389 s each on 16 vCPUs (AMD EPYC, Intel Xeon).", "rev-vdW-DF2 single point on a slab in our DFT code, with a search for lower electronic states, 7 runs (64 to 134 atoms): 20 to 440 s each on 16 vCPUs (AMD EPYC).", "r²SCAN+rVV10 single point on a slab in our DFT code, with a search for lower electronic states, 6 runs (64 to 134 atoms): 166 to 276 s each on 16 vCPUs (AMD EPYC).", "optB88-vdW single point on a slab in our DFT code, with a search for lower electronic states, 6 runs (64 to 134 atoms): 41 to 98 s each on 16 vCPUs (AMD EPYC).", "RPBE single point on a slab in our DFT code, with a search for lower electronic states, 6 runs (64 to 134 atoms): 45 to 89 s each on 16 vCPUs (AMD EPYC)."]}